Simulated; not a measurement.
{"formula": "GaP", "space_group": "F-43m", "property": "the elastic constants, and the bulk, shear and Young's moduli, in a hybrid", "method": {"name": "small strains in a hybrid, starting from the crystal as relaxed in r²SCANh", "program": "dft", "run_in": "r²SCANh", "as_run": ["The DFT code strained the relaxed crystal in r²SCANh. Its stresses are corrected for a coarse k-mesh by runs of r²SCAN."], "in_general": "The crystal is strained slightly along each independent direction, in the hybrid that relaxed it and its own magnetic order. Each cell's atoms are relaxed on a coarse k-mesh, and r²SCAN's change of stress on a fine one corrects for that, except in a magnetic or correlated insulator, or where a strain nearly closes r²SCAN's gap. The moduli are Hill's means at 0 K. The DFT code relaxes the crystal and each strained cell's atoms, and gives the stresses. Our own scripts combine them and fit the constants."}, "notes": ["The DFT code strained the relaxed crystal in r²SCANh. Its stresses are corrected for a coarse k-mesh by runs of r²SCAN."], "values": {"bulk_modulus_in_GPa": 90, "shear_modulus_in_GPa": 59, "Young's_modulus_in_GPa": 146}, "structure": {"cell": {"a": 5.448}, "sites": [["Ga", "4a", 0, 0, 0], ["P", "4c", 0.25, 0.25, 0.25]], "relaxed_in": "r²SCANh", "starting_structure": "a measured one from the Crystallography Open Database"}, "notes_on_the_results": {"notes": ["Elastic constants in GPa (atoms relaxed under strains of about 1%): C₁₁ = 146, C₁₂ = 61.9, C₄₄ = 75.0.", "A polycrystal, by Hill's mean: bulk modulus 89.8 GPa, shear modulus 59.4 GPa, Young's modulus 146 GPa, Poisson's ratio 0.23.", "Held at the hybrid's lattice and not its own, and with its atoms relaxed, r²SCAN gives a bulk modulus of 88.6 GPa and a shear modulus of 58.1 GPa."]}, "run_times": {"this_calculation": ["r²SCAN relaxation in a fixed cell for the elastic constants, 3 runs (2 atoms, 432 k-points): from 3 s (1 step) to 12 s (3 steps) on 4 vCPUs (AMD EPYC), summing to 24 s.", "r²SCANh relaxation in a fixed cell for the elastic constants, 2 runs (2 atoms, 5×5×5 k-mesh, 2 steps): 9 s each on 16 vCPUs (AMD EPYC).", "r²SCAN single point for the elastic constants, 4 runs (2 atoms): from 2 s (5×5×5 k-mesh) to 4 s (432 k-points) on 4 vCPUs (AMD EPYC), summing to 11 s.", "Together these used 7.1 vCPU-minutes."]}}